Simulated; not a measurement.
{"formula": "Tl3TcF7", "space_group": "Cm", "property": "altermagnetism and spin splitting", "method": {"name": "r²SCAN+rVV10", "program": "dft", "known_error": "Its classing of a given order agreed with a second analysis for all 137 antiferromagnets in our tests, so it is as sure as the calculated order and structure."}, "notes": ["The values leave out spin–orbit coupling.", "The remaining notes are on the crystal's structure and ground state.", "Without a U, the gap in r²SCAN+rVV10 of a compound with moments on an open d shell can be several times too narrow.", "r²SCAN+rVV10 can choose the wrong magnetic order, or give one to a crystal that really has none."], "values": {"is_altermagnet": false, "largest_spin_moment_within_a_sphere_μB": 1.71}, "structure": {"cell": {"a": 8.418, "b": 8.11, "c": 6.884, "beta": 118.25}, "sites": [["Tl", "2a", 0, 0, 0], ["Tl", "4b", 0.0006, 0.2523, 0.5341], ["Tc", "2a", 0.5046, 0, 0.0552], ["F", "2a", 0.0357, 0, 0.36], ["F", "2a", 0.3638, 0, 0.214], ["F", "2a", 0.65, 0, 0.9067], ["F", "4b", 0.1523, 0.3271, 0.2563], ["F", "4b", 0.3507, 0.1706, 0.8594]], "relaxed_in": "r²SCAN+rVV10", "starting_structure": "a calculated one from the Alexandria database"}, "ground_state": {"method": "r²SCAN+rVV10", "program": "dft", "energy_above_hull_meV_per_atom": 35, "magnetic_order": "antiferromagnetic"}, "notes_on_the_results": {"notes": ["In the calculated order, spins are opposed in all of the Tc–Tc pairs at 5.84 Å and in all at 6.88 Å. The real crystal's pattern can be another.", "It isn't an altermagnet, since a translation takes one spin's atoms to the other's, which makes the two spins' bands the same at every k-point. None of the orders that were searched is one."]}}